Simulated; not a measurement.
{"formula": "K2UPuO6", "space_group": "Fm-3m", "property": "relaxed structure and formation energy", "method": {"name": "r²SCAN+U (U = 1 eV on uranium and 1 eV on Pu)", "program": "dft", "known_error": "On 18 oxides and halides of Np and Pu in our tests, each left out of the fit of its elements' energies, it missed measured formation enthalpies by 0.04 eV per atom on average, but, partly against estimated enthalpies, it put some halides 0.05 to 0.27 too low."}, "notes": ["A learned potential took the relaxation's first steps, and DFT finished it. No distortion of lower symmetry was looked for, except any that an order of spins or orbitals brings, so the crystal may be unstable against one.", "The values with spin–orbit coupling rest on a further run, with no atom moved and the spins started along c. All the others leave it out.", "The hull is built from a list of measured and predicted phases of these elements, in the same method. Most of those were relaxed by a learned potential and then loosely by DFT, which in a few left the potential's cell as it was.", "The energies of the metals with a U, and of O₂, F₂ and Cl₂, each have a shift that is fitted to measured formation enthalpies.", "The density takes Pu's mass number as 244.", "The formation energy is relative to bcc K, uranium's fitted energy, Pu's fitted energy and O₂'s fitted energy.", "Our list of phases has no other structure of this formula, so none was compared.", "The moments on plutonium are the spins alone, without the orbital moment, which opposes the spin and is usually as large or larger. The real moments on plutonium, and their order, may be quite different, or they may vanish.", "Uranium and plutonium have no stable isotopes, so this crystal is radioactive.", "The formation energy isn't corrected for spin–orbit coupling.", "In our tests on UO₂, CeO₂ and CeF₃, the gap in r²SCAN+U was about 1 to 3 eV too narrow (against the measured gaps in Chen and Kaltsoyannis, J. Phys. Chem. C 126, 11426, 2022; Lukens et al., Chemical Science, 2023; and Itoh et al., Journal of Luminescence, 2009).", "With spin–orbit coupling a gap in r²SCAN+U is usually too narrow, so it needn't be nearer the real one than the gap without.", "r²SCAN+U can choose the wrong magnetic order, or give one to a crystal that really has none."], "caution": "Some of these results are doubtful; see the notes after them.", "structure": {"cell": {"a": 8.618}, "sites": [["K", "8c", 0.25, 0.25, 0.25], ["U", "4a", 0, 0, 0], ["Pu", "4b", 0.5, 0.5, 0.5], ["O", "24e", 0.2419, 0, 0]], "relaxed_in": "r²SCAN+U (U = 1 eV on uranium and 1 eV on Pu)", "before_relaxation": {"source": "a calculated one from the Alexandria database", "space_group": "Fm-3m", "cell": {"a": 8.632}, "sites": [["K", "8c", 0.25, 0.25, 0.25], ["U", "4a", 0, 0, 0], ["Pu", "4b", 0.5, 0.5, 0.5], ["O", "24e", 0.2439, 0, 0]]}}, "values": {"formation_energy_eV_per_atom": -3.012, "energy_above_hull_meV_per_atom": 46, "band_gap_eV": 1.57, "gap_is_direct": false, "least_direct_gap_eV": 1.72, "density_g_per_cm3": 6.81, "volume_Å3_per_atom": 16.0, "magnetic_order": "ferromagnetic", "kind_of_order_is_decided_in_this_method": true, "net_moment_μB_per_formula_unit": 4.0, "band_gap_with_spin_orbit_eV": 1.29, "dimensions_of_bonding": 3, "is_polar": false, "nearest_neighbours_Å": {"U–O": 2.08, "Pu–O": 2.22, "K–O": 3.05}, "neighbours": {"K": "12 O at 3.05 Å [KO₁₂ cuboctahedron]", "U": "6 O at 2.08 Å [UO₆ octahedron]", "Pu": "6 O at 2.22 Å [PuO₆ octahedron]", "O": "1 U at 2.08 Å, 1 Pu at 2.22 Å and 4 K at 3.05 Å"}, "shortest_distances_of_other_pairs_Å": {"K–U": 3.73, "K–Pu": 3.73}, "lowest_mixture_of_other_formulas": [{"formula": "K2UO4", "space_group": "I4/mmm", "share_of_atoms": 0.7, "formation_energy_eV_per_atom": -2.821, "structure_is_from": "the Materials Project"}, {"formula": "PuO2", "space_group": "Fm-3m", "share_of_atoms": 0.3, "formation_energy_eV_per_atom": -3.613, "structure_is_from": "the Materials Project"}], "energy_above_that_mixture_meV_per_atom": 46}, "notes_on_the_results": {"notes": ["Through its 6 O, U shares corners with 6 Pu. Through its 6 O, Pu shares corners with 6 U. That count leaves out K.", "An order of the f orbitals strains the crystal by up to 0.6% and shifts atoms by up to 0.02 Å, which is averaged out in the structure that is given.", "Occupations of the f shells' natural orbitals, out of 1 for each spin, with U = 1 eV on Pu and 1 eV on uranium: U, majority 0.29, 0.28 × 2, 0.15 × 3, 0.00 and minority 0.28 × 3, 0.13 × 3, 0.00; Pu, majority 0.99, 0.98 × 3, 0.16 × 2, 0.11 and minority 0.12 × 2, 0.11, 0.04 × 3, 0.00. These 5f orbitals are found without spin–orbit coupling, which would mix them, so the real states are combinations of them.", "The electrons with a U may settle in several states, and this is the lowest that a search found in this cell. The orbitals with a U have less symmetry than the starting structure, and the atoms were free to follow.", "The band gap is indirect, from X to Γ. Both edges of the gap belong to the majority spin. The least direct gap within one spin lies at X."]}, "run_times": {"relaxation_and_ground_state": ["The learned potential PET-OMat, first guess at the structure, which DFT may not use (10 atoms): 6 s on 4 vCPUs (AMD EPYC).", "r²SCAN+U single point, 12 runs (spin-polarised): from 16 s (10 atoms, 3×3×3 k-mesh, light settings) to 2.1 min (40 atoms, 16 k-points, light settings) on 4 vCPUs (Intel Xeon), summing to 9.9 min.", "r²SCAN+U single point (40 atoms, 100 k-points, spin-polarised): 87 s on 16 vCPUs (AMD EPYC).", "r²SCAN+U search for the lowest filling of the orbitals, 3 runs (10 atoms, 16 k-points, spin-polarised, light settings): 13 to 96 s each on 4 vCPUs (Intel Xeon), summing to 3.4 min.", "r²SCAN+U relaxation, 3 runs (10 atoms, 4×4×4 k-mesh, spin-polarised): from 65 s (4 steps) to 2.6 min (9 steps) on 4 vCPUs (Intel Xeon), summing to 5.3 min.", "r²SCAN+U relaxation, 3 runs (spin-polarised, 2 steps): from 35 s (10 atoms, 6×6×6 k-mesh) to 2.1 min (20 atoms, 200 k-points) on 16 vCPUs, summing to 3.4 min.", "r²SCAN+U single point with band energies, 3 runs (10 atoms, 400 k-points, spin-polarised): from 25 s (bands at 20 k-points) to 34 s (bands at 22 k-points) on 16 vCPUs (Intel Xeon), summing to 87 s.", "r²SCAN+U single point with band energies (10 atoms, 50 k-points, bands at 10 k-points, spin-polarised): 28 s on 4 vCPUs (Intel Xeon).", "r²SCAN+U+SOC single point with band energies (10 atoms, 50 k-points, bands at 10 k-points): 4.5 min on 4 vCPUs (Intel Xeon).", "r²SCAN+U+SOC single point with band energies (10 atoms, 50 k-points, with a search for the band edges over many further k-points): 2.3 min on 16 vCPUs (Intel Xeon).", "Together these used 3.9 vCPU-hours."]}}